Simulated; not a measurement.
{"formula": "MoB2O6", "space_group": "C2", "property": "spin–orbit splittings at the band edges", "method": {"name": "r²SCAN with spin–orbit coupling", "program": "dft", "known_error": "In our tests on 11 semiconductors with no atom heavier than tellurium, r²SCAN's split-off energies were typically 5% under the measured ones (in Carrier and Wei, arXiv:cond-mat/0403409), while its gaps are usually too narrow, and its spin splittings have had only one test against measurement (Sakano et al., arXiv:1205.3005)."}, "notes": ["The bands, and so the gap, were made self-consistent with spin–orbit coupling, with no atom moved.", "Coordinates of k are in the reciprocal axes of the conventional cell.", "The remaining notes are on the crystal's structure and ground state.", "In a wide-gap oxide of Ti, V, Nb, Ta, Mo or W, the gap in r²SCAN is typically 0 to 15% below the measured edge of absorption, by our tests."], "values": {"r²SCAN_gap_without_the_coupling_eV": 3.12, "r²SCAN_gap_with_the_coupling_eV": 3.11, "valence_top_at": "near k = (0, 0.25, 0.5)", "conduction_bottom_at": "Γ", "valence_spin_splitting_meV": 12, "conduction_spin_splitting_meV": 0, "conduction_spin_splitting_coefficient_α_eV_Å": "under 0.05"}, "structure": {"cell": {"a": 8.753, "b": 4.339, "c": 5.11, "beta": 91.14}, "sites": [["Mo", "2a", 0, 0, 0], ["B", "4c", 0.2426, 0.3461, 0.3737], ["O", "4c", 0.1006, 0.2436, 0.2196], ["O", "4c", 0.1281, 0.7688, 0.8231], ["O", "4c", 0.2368, 0.6698, 0.3992]], "relaxed_in": "r²SCAN", "starting_structure": "a calculated one from the Open Quantum Materials Database"}, "ground_state": {"method": "r²SCAN", "program": "dft", "energy_above_hull_meV_per_atom": 71, "magnetic_order": "none"}, "notes_on_the_results": {"notes": ["Without the coupling, neither edge is a threefold level that lies clear of the other bands, so no split-off energy is given.", "Spins at the valence edge: the band's two branches lie 12 meV apart, with their spins along [0 1 0]. The edge is a valley away from the k-points at which time reversal makes them meet, so it has no linear coefficient.", "Spins at the conduction edge: the band's two branches lie within 1 meV of each other. Near Γ they have no splitting that is linear in k, or one with a coefficient under 0.05 eV Å. The fit gives about 0.049, which is too small to be resolved here."]}, "run_times": {"this_property": ["r²SCAN+SOC single point with band energies (9 atoms, 120 k-points, with a search for the band edges over many further k-points): 15 s on 16 vCPUs (AMD EPYC)."]}}